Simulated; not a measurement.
{"formula": "Yb3Cu6Sn5", "space_group": "Immm", "property": "electric field gradients and quadrupole couplings", "method": {"name": "r²SCAN", "program": "dft", "known_error": "In our tests on 74 crystals, 83 quadrupole couplings of various elements lay typically 10% from the measured ones, and within 25% four times in five, though small ones can be far off."}, "notes": ["The gradients are for atoms at rest. Vzz is the tensor's principal value of largest size. A coupling is the size of eQVzz/h, for the isotope's tabulated quadrupole moment Q (Stone, IAEA, INDC(NDS)-0833, 2021). A site's number counts its element's sites in the structure's order.", "Spin–orbit coupling is left out, which can move the gradients at and beside Yb and Sn. In our tests it moved some heavy elements' by next to nothing, and Bi's in Bi₂Se₃ by over half.", "The remaining notes are on the crystal's structure and ground state.", "r²SCAN binds trivalent Yb too weakly, by about 0.6 eV for each Yb atom beyond its usual error, and divalent YbCl₂ by 0.4, in our tests against measurement. It also puts Yb's filled 4f levels too high, which narrows the gap of a compound of divalent Yb or closes it."], "caution": "Some of these results are doubtful; see the notes after them.", "structure": {"cell": {"a": 4.332, "b": 9.879, "c": 12.651}, "sites": [["Yb", "2a", 0, 0, 0], ["Yb", "4i", 0, 0, 0.3084], ["Cu", "4h", 0, 0.1916, 0.5], ["Cu", "8l", 0, 0.2829, 0.12], ["Sn", "2d", 0.5, 0, 0.5], ["Sn", "8l", 0, 0.3475, 0.3311]], "relaxed_in": "r²SCAN", "starting_structure": "a measured one from the Crystallography Open Database"}, "values": {"sites": {"Yb1": {"Vzz_1e21_V_per_m2": null}, "Yb2": {"Vzz_1e21_V_per_m2": null}, "Cu1": {"Vzz_1e21_V_per_m2": 2.76, "asymmetry": 0.03, "Vzz_axis": "along b", "isotope": "63Cu", "quadrupole_coupling_size_MHz": 14.7, "highest_NQR_line_MHz": 7.34}, "Cu2": {"Vzz_1e21_V_per_m2": -1.44, "asymmetry": 0.61, "Vzz_axis": "along a", "isotope": "63Cu", "quadrupole_coupling_size_MHz": 7.66, "highest_NQR_line_MHz": 4.06}, "Sn1": {"Vzz_1e21_V_per_m2": -6.28, "asymmetry": 0.44}, "Sn2": {"Vzz_1e21_V_per_m2": 18.8, "asymmetry": 0.05}}}, "ground_state": {"method": "r²SCAN", "program": "dft", "energy_above_hull_meV_per_atom": 2, "magnetic_order": "none"}, "notes_on_the_results": {"notes": ["In 10²¹ V/m², Vzz comes out as +8.37 (asymmetry 0.27) at Yb1 and +1.76 (asymmetry 0.35) at Yb2. That isn't given as a value, since the f shell may be partly filled, and this calculation can't be relied on for which of its orbitals are filled.", "By Löwdin's projections, Cu1's d orbitals hold 9.76 electrons, and dxy + dx²−y² − (dxz + dyz)/2 − dz² is 0.00, with z along the axis of Vzz; Cu2's d orbitals hold 9.74 electrons, and dxy + dx²−y² − (dxz + dyz)/2 − dz² is +0.01, with z along the axis of Vzz. These counts move charge from anions to cations, so they compare only between sites with like neighbours, and to about 0.03 electron. A positive imbalance makes Vzz more positive, but uneven p orbitals, which aren't counted, often outweigh it.", "At Sn1 and Sn2, a coarser mesh of k-points may change the gradient by up to a quarter, or by 0.04 × 10²¹ V/m² where it is small.", "The remaining notes are on the crystal's structure and ground state.", "Spin–orbit coupling takes the ground state's density of states at the Fermi level from 0.66 to 1.49 per eV per atom. So large a change may come from a sharp peak, and is then unreliable."]}, "run_times": {"this_property": ["r²SCAN single point with electric field gradients, 2 runs (14 atoms): 32 s (324 k-points) and 57 s (675 k-points) on 16 vCPUs (AMD EPYC).", "r²SCAN single point (14 atoms, 324 k-points): 41 s on 16 vCPUs (AMD EPYC).", "Together these used 35 vCPU-minutes."]}}